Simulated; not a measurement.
{"film": "amorphous GeSe", "guest": "Zr", "method": "Plane-wave PAW DFT in our DFT code, at Γ, in fixed periodic cells with one added atom of the guest. Many starts were proposed by a learned potential, and r²SCAN found every structure here, with a cutoff of 330 eV, coarse grids and a held total spin. Energies are single points at those structures, with a free spin and the program's search for lower electronic states, in r²SCAN, r²SCAN+rVV10 and PBEsol at 570 eV, and in HSE06 and DD-PBE0 at 510 eV. (The cutoffs are smooth, and the program's warnings quote their upper ends, 10% higher.) Another method may prefer another site, spin or path than r²SCAN's. DD-PBE0 is PBE0 with 1/ε∞ of exact exchange, here 0.11. A full shell with a wide gap was tested for a magnetic state only in r²SCAN. There is no spin–orbit coupling, and no thermal or zero-point term. A cell's highest filled and lowest empty Kohn–Sham levels are given where they lie at the guest, shifted for its images, which can put them outside the gap.", "cells": "The film is modelled by 6 periodic cells, with no surface, which were chosen from 10 for a low energy and a wide gap. First a learned NEP potential quenched them from the melt at a median rate of about 0.5 K/ps under 0.3 GPa, and the learned PET-MAD-S 1.6 annealed those. r²SCAN, in an earlier build of our DFT code, then aged each by keeping whichever of over 100 local disturbances lowered it, and r²SCAN+rVV10 relaxed it to zero stress. This record uses 2 of them.", "check_against_measurements": "We found no measured energy of solution or charge level to check these against. In As₂Se₃, cells with Cu, Ag or Au are stablest at −1 at mid-gap, while tracers of all three drift as about +1 in the real glass. In HSE06, +1 lies under 0.1 eV higher (4% of the gap or less). The guest's Bader charge is nearly the same at both, so the glass holds the two further electrons. Ten ions' bonds in silica, two silicate glasses and As₂Se₃ were a mean of 3.7% from those in X-ray absorption, and mostly too long, which missed our mark of 3%. The measured ions have compensating charges nearby, which these lack, and six are in a glass of another composition.", "known_errors": "Cells scatter by a median 0.14 eV, and in 10 trials another seed's first search moved the stablest energy by a mean of 0.15 eV (each about 6% of a typical one), and at worst by 0.65 eV. In cells four times as large, 9 energies at charge +1 moved by a mean of 0.02 eV (about 1%), 16 at +2 by 0.10 eV (2%), and 10 at higher charges by 0.25 eV (5%), and at worst by 0.53 eV. About a tenth of charged sites have a potential that is centred away from the guest, and can be further off. VASP's r²SCAN, at the same structures, differed from 21 energies of solution by a mean of 0.04 eV (1.5%). A search twice as hard found a site over 0.1 eV lower for 16 of 81 charges, and ended that much higher for 3. Real films have rarer and deeper sites, and other defects, than a few small cells do, and their density may differ.", "film_alone": {"atoms_in_a_cell": {"Ge": 52, "Se": 52}, "density_g_per_cm3": 4.72, "r²SCAN_permittivity_at_Γ_as_a_median_of_three_cells": {"static": 15.19, "optical": 8.98}, "gap_at_Γ_eV": {"r²SCAN": 0.98, "r²SCAN+rVV10": 0.97, "PBEsol": 0.78, "HSE06": 1.33, "DD-PBE0": 1.3}}, "definitions": "An energy of solution is that of moving one atom from its own crystal (hcp Zr, relaxed in each semilocal method on a dense mesh), or from the vacuum, to the lowest site found in a cell. Any electrons go to or from the middle of that method's gap. A real contact sets another Fermi level, and each eV higher adds the charge × 1 eV, so a negative energy needn't mean that the metal dissolves. A charge is the whole cell's, and needn't be the guest's oxidation state. Its images are corrected by Kumagai and Oba's scheme. Charges from 0 to +4 were tried. A learned potential relaxed over 100 starts in a cell, in its voids and its bonds, and at each charge r²SCAN relaxed the lowest few and some others. The guest replaces no atom, so a slow reaction with the film could end lower. A charge has values only if r²SCAN leaves no loose electron, hole or spin in the film in at least half of the cells, though the film's own bonds may take up or give a pair of electrons. A level under 0 or over the gap lies in a band. Two of the film's atoms count as bonded up to 0.33 Å over their covalent radii's sum, unless both are Si, Ge, B or P and they share two or more N, O or C neighbours. A bond is listed as broken or made only if their distance also changes by over 0.5 Å, and a metal's contacts with metals, Si or Ge aren't listed.", "stablest_charge_at_mid-gap": {"r²SCAN": "0", "r²SCAN+rVV10": "0", "PBEsol": "0", "HSE06": "0", "DD-PBE0": "0"}, "its_mean_energy_of_solution_eV": {"from_its_crystal": {"r²SCAN": -2.6, "r²SCAN+rVV10": -2.72, "PBEsol": -2.7}, "from_the_free_atom": {"r²SCAN": -8.26, "r²SCAN+rVV10": -8.68, "PBEsol": -9.49, "HSE06": -8.26, "DD-PBE0": -8.5}}, "references'_moments_μB": {"the_free_atom": 4.0}, "mean_charge_levels_over_the_valence_edge_eV": {"r²SCAN": {"+4/+2": -0.24, "+2/0": 0.31}, "r²SCAN+rVV10": {"+4/+2": -0.25, "+2/0": 0.3}, "PBEsol": {"+4/+2": -0.25, "+2/0": 0.23}, "HSE06": {"+4/+2": -0.03, "+2/0": 0.49}, "DD-PBE0": {"+4/+2": -0.07, "+2/0": 0.48}}, "methods_agree_on": {"the_stablest_charge": true, "the_sign_from_its_crystal": true, "the_sign_from_the_free_atom": true}, "by_charge": {"0": {"mean_from_its_crystal_eV": {"r²SCAN": -2.6, "r²SCAN+rVV10": -2.72, "PBEsol": -2.7}, "mean_from_the_free_atom_eV": {"r²SCAN": -8.26, "r²SCAN+rVV10": -8.68, "PBEsol": -9.49, "HSE06": -8.26, "DD-PBE0": -8.5}, "r²SCAN_lowest_sites": {"cell 1": {"from_its_crystal_eV": -2.68, "film's_bonds_changed": {"broken": {"Ge–Se": 16, "Ge–Ge": 2}, "made": {"Ge–Se": 13, "Ge–Ge": 1}}, "neighbours_Å": "Se 2.57, Se 2.59, Se 2.63, Se 2.74, Se 2.80, Ge 3.02", "guest's_Bader_charge_e": 1.95, "cell's_moment_μB": 0, "atoms_within_3.6_Å_of_the_guest_xyz": "Se 2.41 0.03 0.87; Se -0.26 2.35 -1.06; Se 0.78 -1.08 -2.27; Se -2.55 -0.99 0.01; Se -0.81 0.89 2.52; Ge 0.30 -2.22 2.02; Ge 0.93 1.27 -2.79; Ge 3.00 -1.86 -0.58"}, "cell 2": {"from_its_crystal_eV": -2.51, "film's_bonds_changed": {"broken": {"Ge–Se": 11, "Ge–Ge": 1}, "made": {"Ge–Se": 12, "Ge–Ge": 1}}, "neighbours_Å": "Se 2.60, Se 2.65, Se 2.71, Se 2.71, Se 2.73, Ge 2.88, Ge 3.37", "guest's_Bader_charge_e": 1.95, "cell's_moment_μB": 0, "atoms_within_3.6_Å_of_the_guest_xyz": "Se 1.07 -0.07 2.36; Se -2.49 -0.75 0.52; Se 1.28 -1.94 -1.40; Se -0.79 2.51 0.67; Se -0.82 1.17 -2.33; Ge 2.40 1.54 -0.34; Ge -2.83 1.64 -0.79; Ge -2.35 -2.43 -1.15"}}}, "+1": {"mean_from_its_crystal_eV": {"r²SCAN": -2.25, "r²SCAN+rVV10": -2.37, "PBEsol": -2.38}, "mean_from_the_free_atom_eV": {"r²SCAN": -7.92, "r²SCAN+rVV10": -8.33, "PBEsol": -9.17, "HSE06": -7.86, "DD-PBE0": -8.13}, "r²SCAN_lowest_sites": {"cell 1": {"from_its_crystal_eV": -2.36, "charge_correction_in_that_eV": 0.12, "film's_bonds_changed": {"broken": {"Ge–Se": 13, "Ge–Ge": 1}, "made": {"Ge–Se": 11, "Ge–Ge": 1}}, "neighbours_Å": "Se 2.55, Se 2.59, Se 2.62, Se 2.65, Se 2.80, Ge 3.17", "guest's_Bader_charge_e": 1.97, "cell's_moment_μB": 1.0, "guest's_Hirshfeld_moment_μB": 0.02, "atoms_within_3.6_Å_of_the_guest_xyz": "Se 0.06 2.33 -1.03; Se 0.96 -1.19 -2.09; Se 2.13 -0.60 1.40; Se -2.44 -1.02 0.10; Se -0.73 0.80 2.58; Ge 1.18 1.07 -2.74; Ge -3.02 0.46 1.88"}, "cell 2": {"from_its_crystal_eV": -2.14, "charge_correction_in_that_eV": 0.1, "film's_bonds_changed": {"broken": {"Ge–Ge": 1, "Ge–Se": 4}, "made": {"Ge–Se": 5, "Ge–Ge": 1}}, "neighbours_Å": "Se 2.69, Se 2.70, Se 2.72, Se 2.72, Ge 2.83, Ge 2.83, Se 2.89", "guest's_Bader_charge_e": 1.77, "cell's_moment_μB": 1.0, "guest's_Hirshfeld_moment_μB": 0.45, "highest_filled_level": {"over_the_film's_valence_edge_eV": 0.44, "share_on_the_guest": 0.35}, "atoms_within_3.6_Å_of_the_guest_xyz": "Se -0.39 -2.66 0.16; Se -2.50 0.79 -0.63; Se 1.67 -0.01 -2.15; Se 0.83 2.59 -0.15; Ge -0.53 0.88 2.63; Ge -1.24 -1.37 -2.15; Se 2.44 -0.30 1.52"}}}, "+2": {"mean_from_its_crystal_eV": {"r²SCAN": -2.23, "r²SCAN+rVV10": -2.35, "PBEsol": -2.38}, "mean_from_the_free_atom_eV": {"r²SCAN": -7.9, "r²SCAN+rVV10": -8.31, "PBEsol": -9.17, "HSE06": -7.91, "DD-PBE0": -8.16}, "r²SCAN_lowest_sites": {"cell 1": {"from_its_crystal_eV": -2.29, "charge_correction_in_that_eV": 0.37, "film's_bonds_changed": {"broken": {"Ge–Se": 13, "Ge–Ge": 2}, "made": {"Ge–Se": 13, "Ge–Ge": 1}}, "neighbours_Å": "Se 2.54, Se 2.59, Se 2.65, Se 2.67, Se 2.80", "guest's_Bader_charge_e": 1.97, "cell's_moment_μB": 0, "atoms_within_3.6_Å_of_the_guest_xyz": "Se -0.06 2.33 -1.02; Se 0.99 -1.13 -2.11; Se 2.25 -0.42 1.32; Se -2.40 -1.15 0.17; Se -0.70 0.74 2.61; Ge 1.15 1.17 -2.72; Ge 0.83 -2.21 2.41; Ge -2.98 0.38 1.90"}, "cell 2": {"from_its_crystal_eV": -2.17, "charge_correction_in_that_eV": 0.34, "film's_bonds_changed": {"broken": {"Ge–Ge": 1, "Ge–Se": 5}, "made": {"Ge–Se": 6, "Ge–Ge": 1}}, "neighbours_Å": "Se 2.61, Se 2.68, Se 2.71, Se 2.75, Ge 2.83, Ge 2.89, Se 2.91", "guest's_Bader_charge_e": 1.9, "cell's_moment_μB": 0, "atoms_within_3.6_Å_of_the_guest_xyz": "Se -0.34 -2.57 0.35; Se 1.68 0.05 -2.10; Se -2.51 0.83 -0.56; Se 0.82 2.63 -0.09; Ge -1.26 -1.28 -2.18; Ge -0.56 0.95 2.67; Se 2.45 -0.22 1.55"}}}, "+4": {"mean_from_its_crystal_eV": {"r²SCAN": -0.78, "r²SCAN+rVV10": -0.89, "PBEsol": -1.1}, "mean_from_the_free_atom_eV": {"r²SCAN": -6.45, "r²SCAN+rVV10": -6.85, "PBEsol": -7.89, "HSE06": -6.53, "DD-PBE0": -6.71}, "r²SCAN_lowest_sites": {"cell 1": {"from_its_crystal_eV": -0.72, "charge_correction_in_that_eV": 1.18, "film's_bonds_changed": {"broken": {"Ge–Se": 4}, "made": {"Ge–Se": 6}}, "neighbours_Å": "Se 2.57, Se 2.62, Se 2.71, Se 2.80, Se 2.81, Se 2.87", "guest's_Bader_charge_e": 2.0, "cell's_moment_μB": 0, "atoms_within_3.6_Å_of_the_guest_xyz": "Se -0.25 0.78 -2.44; Se 0.22 -2.46 -0.86; Se 0.61 2.33 1.22; Se -1.08 -0.73 2.47; Se 2.65 -0.55 0.74; Se -2.81 0.60 -0.04; Ge -2.05 -2.79 0.45"}, "cell 2": {"from_its_crystal_eV": -0.83, "charge_correction_in_that_eV": 1.16, "film's_bonds_changed": {"broken": {"Ge–Se": 2}, "made": {"Ge–Se": 2}}, "neighbours_Å": "Se 2.70, Se 2.71, Se 2.79, Se 2.80, Ge 2.85, Ge 2.86, Ge 3.01, Se 3.16", "guest's_Bader_charge_e": 1.87, "cell's_moment_μB": 0, "atoms_within_3.6_Å_of_the_guest_xyz": "Se -0.47 -2.12 1.60; Se -1.94 1.73 0.78; Se -1.97 -1.21 -1.56; Se 0.51 1.00 2.57; Ge 2.01 2.02 -0.15; Ge -0.52 1.63 -2.29; Ge 0.94 -1.03 -2.67; Se 2.92 -0.90 0.83; Ge 1.64 -2.92 0.86"}}}}, "charges_with_no_value": {"+3": "In r²SCAN a hole lies in the film, or in a new bond between its anions, in most or all of the cells."}, "doubts": ["Some of these results are doubtful; see the notes after them."], "notes_on_the_results": {"doubts": ["No lower charge than the stablest was tried.", "At charge +1 in cell 1, in r²SCAN, r²SCAN+rVV10, PBEsol and HSE06, an electron lies in the film, away from the guest.", "At charge +1 in cell 1, in DD-PBE0, much of the spin lies in the film, away from the guest.", "At charge +1 in cell 1, the program questions the state or energy in HSE06 and DD-PBE0 (gap_may_close).", "At charge +1 in cell 1, the program questions the state or energy in r²SCAN, r²SCAN+rVV10 and PBEsol (unconfirmed_state)."]}, "run_times": ["the guest's starting places, by geometry alone, 2 runs: 13 to 14 s each on 4 vCPUs (AMD EPYC 9755).", "relaxations with a learned potential, and not DFT, 20 runs (105 atoms): 5 to 24 s each on one shared H100.", "relaxations at each charge, in r²SCAN at the searches' cutoff, in our DFT code, 2 runs (105 atoms): 217 to 260 s each on one H100.", "single points in r²SCAN, then r²SCAN+rVV10, then PBEsol, with the search for lower states, in our DFT code, 10 runs (104 to 105 atoms): 242 to 1,808 s each on 8 vCPUs (AMD EPYC, AMD EPYC 9755).", "single points in HSE06, then DD-PBE0, with the search for lower states, in our DFT code, 2 runs (104 atoms): 42 to 49 s each on one H200.", "relaxations at each charge, in r²SCAN at the searches' cutoff, in our DFT code, 2 runs (105 atoms): 2,410 to 5,181 s each on 4 vCPUs (AMD EPYC 9755).", "single points in HSE06, then DD-PBE0, with the search for lower states, in our DFT code, 8 runs (105 atoms): 44 to 79 s each on one H100.", "relaxations of the film with the guest taken out, in r²SCAN at the searches' cutoff, in our DFT code, 2 runs (104 atoms): 1,141 to 1,698 s each on 4 vCPUs (AMD EPYC 9755).", "single points in r²SCAN, with the search for lower states, in our DFT code, 2 runs (104 atoms): 524 to 673 s each on 8 vCPUs (AMD EPYC 9755).", "the free atom in r²SCAN, in our DFT code (1 atoms): 1,480 s on 8 vCPUs (AMD EPYC 9755).", "the free atom in r²SCAN+rVV10, in our DFT code (1 atoms): 1,393 s on 8 vCPUs (AMD EPYC 9755).", "the free atom in PBEsol, in our DFT code (1 atoms): 1,204 s on 8 vCPUs (AMD EPYC 9755).", "the free atom in HSE06, in our DFT code (1 atoms): 2,988 s on 8 vCPUs (AMD EPYC 9755).", "the free atom in DD-PBE0, in our DFT code (1 atoms): 1,701 s on 8 vCPUs (AMD EPYC 9755).", "the guest's own crystal, relaxed in r²SCAN, in our DFT code (2 atoms): 22 s on 8 vCPUs (AMD EPYC 9755).", "the guest's own crystal, relaxed in r²SCAN+rVV10, in our DFT code (2 atoms): 23 s on 8 vCPUs (AMD EPYC 9755).", "the guest's own crystal, relaxed in PBEsol, in our DFT code (2 atoms): 19 s on 8 vCPUs (AMD EPYC 9755)."]}